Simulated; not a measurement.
{"formula": "CaPdP2O7", "space_group": "Imma", "property": "electric field gradients and quadrupole couplings", "method": {"name": "r²SCAN", "program": "dft", "known_error": "In our tests on 74 crystals, 83 quadrupole couplings of various elements lay typically 10% from the measured ones, and within 25% four times in five, though small ones can be far off."}, "notes": ["The gradients are for atoms at rest. Vzz is the tensor's principal value of largest size. A coupling is the size of eQVzz/h, for the isotope's tabulated quadrupole moment Q (Stone, IAEA, INDC(NDS)-0833, 2021). A site's number counts its element's sites in the structure's order."], "caution": "Some of these results are doubtful; see the notes after them.", "structure": {"cell": {"a": 5.873, "b": 12.964, "c": 7.26}, "sites": [["Ca", "4a", 0, 0, 0], ["Pd", "4c", 0.25, 0.25, 0.25], ["P", "8h", 0, 0.1398, 0.5616], ["O", "4e", 0, 0.25, 0.6632], ["O", "8h", 0, 0.0574, 0.703], ["O", "16j", 0.2192, 0.1374, 0.4434]], "relaxed_in": "r²SCAN", "starting_structure": "a calculated one from the Materials Project"}, "values": {"sites": {"Ca": {"Vzz_1e21_V_per_m2": -4.06, "asymmetry": 0.23, "isotope": "43Ca", "quadrupole_coupling_size_MHz": 4.01, "highest_NQR_line_MHz": 0.855}, "Pd": {"Vzz_1e21_V_per_m2": null}, "P": {"Vzz_1e21_V_per_m2": 4.94, "asymmetry": 0.69}, "O1": {"Vzz_1e21_V_per_m2": 12.6, "asymmetry": 0.68, "Vzz_axis": "along b", "isotope": "17O", "quadrupole_coupling_size_MHz": 7.82, "highest_NQR_line_MHz": 2.18}, "O2": {"Vzz_1e21_V_per_m2": 8.16, "asymmetry": 0.08, "Vzz_axis": "towards a neighbouring P", "isotope": "17O", "quadrupole_coupling_size_MHz": 5.05, "highest_NQR_line_MHz": 1.51}, "O3": {"Vzz_1e21_V_per_m2": -10.2, "asymmetry": 0.84, "Vzz_axis": "at 89° to its shortest bond (to P)", "isotope": "17O", "quadrupole_coupling_size_MHz": 6.33, "highest_NQR_line_MHz": 1.72}}}, "ground_state": {"method": "r²SCAN", "program": "dft", "energy_above_hull_meV_per_atom": 0, "magnetic_order": "none"}, "notes_on_the_results": {"notes": ["In 10²¹ V/m², Vzz comes out as −23.8 (asymmetry 0.04) at Pd. That isn't given as a value, since it's what is left of large parts that cancel, on which our codes have disagreed.", "By Löwdin's projections, O1's p orbital along the axis of Vzz holds 1.48 electrons, and the two across it 1.80 each on average; O2's p orbital along the axis of Vzz holds 1.56 electrons, and the two across it 1.76 each on average; O3's p orbital along the axis of Vzz holds 1.84 electrons, and the two across it 1.61 each on average. These counts move charge from anions to cations, so they compare only between sites with like neighbours, and to about 0.03 electron. In our tests such counts followed large changes of a gradient, but not always those of about 10%.", "Where the asymmetry is near 1, Vzz's sign and axis say little.", "The remaining notes are on the crystal's structure and ground state.", "The crystal's relaxation began in space group Pnma with 44 atoms in the primitive cell, and ended within 0.03 Å of the higher symmetry of space group Imma.", "In our tests on compounds of Rh, Ir, Pd, Pt or Au with oxygen or a halogen, so narrow a gap in r²SCAN was typically 45 to 65% narrower than HSE06's, which may itself be too wide."]}, "run_times": {"this_property": ["r²SCAN single point with electric field gradients (22 atoms, 135 k-points): 9 s on 4 vCPUs (AMD EPYC).", "r²SCAN single point (22 atoms, 135 k-points): 14 s on 4 vCPUs (AMD EPYC).", "Together these used 92 vCPU-seconds."]}}